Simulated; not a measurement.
{"formula": "TiTaFeRu", "space_group": "P4mm", "property": "plasma frequency and Fermi velocity", "method": {"name": "r²SCAN", "program": "The DFT code and BoltzTraP2 26.3.1", "known_error": "In our tests on 28 metals, its plasma frequencies missed the measured ones by 13% in the median and were mostly too high, most of all in the magnets Fe and FeSn, at 1.7 and 2.6 times the measured."}, "notes": ["BoltzTraP2 interpolated the bands from 792 irreducible k-points. The sums over the Fermi surface are at 300 K, without spin–orbit coupling. The plasma frequency is Drude's, unscreened. All electrons are taken to have one mean free path λ, which isn't calculated. Correlations that make electrons heavier are left out.", "These are the figures of the magnetic order that is given, and can change much with that order.", "The remaining notes are on the crystal's structure and ground state.", "r²SCAN puts the magnetic metals Cr, Fe and Co too low in energy beside many of their compounds, so one that has been made can seem unstable, most of all where that element is among its competing phases.", "r²SCAN can give a metal moments that are too large, or that the real one lacks, and can choose the wrong order."], "values": {"plasma_frequency_eV": 4.38, "rms_fermi_velocity_1e5_m_per_s": 4.41, "resistivity_times_mean_free_path_1e-16_ohm_m2": 12.0, "lowest_plasma_frequency_eV": 4.3, "highest_plasma_frequency_eV": 4.55, "resistivity_times_mean_free_path_along_best_axis_1e-16_ohm_m2": 10.7, "resistivity_times_mean_free_path_along_worst_axis_1e-16_ohm_m2": 12.8, "spin_polarisation_of_current_percent": 23}, "structure": {"cell": {"a": 3.072, "c": 6.134}, "sites": [["Ti", "1a", 0, 0, 0], ["Ta", "1a", 0, 0, 0.4835], ["Fe", "1b", 0.5, 0.5, 0.2397], ["Ru", "1b", 0.5, 0.5, 0.7462]], "relaxed_in": "r²SCAN", "starting_structure": "a calculated one from the Alexandria database"}, "ground_state": {"method": "r²SCAN", "program": "dft", "energy_above_hull_meV_per_atom": 65, "magnetic_order": "ferromagnetic"}, "notes_on_the_results": {"notes": ["The plasma frequency is 4.30 eV in the ab plane and 4.55 along c, with a root mean square of 4.38.", "The resistivity times λ is 12.8 × 10⁻¹⁶ Ω m² in the ab plane and 10.7 along c, with a harmonic mean of 12.0.", "The mean plasma frequency is 3.43 eV for the majority spin and 2.73 eV for the minority spin, which add in squares. In these sums the two spins have 0.41 and 0.14 states per eV and atom, with root-mean-square velocities of 3.98 and 5.50 × 10⁵ m/s. With one relaxation time, the current's spin polarisation is 23%, in favour of the majority spin."]}, "run_times": {"this_property": ["r²SCAN single point with band energies, 5 runs (4 atoms, 3,600 k-points, spin-polarised): from 17 s (bands at 126 k-points) to 24 s (bands at 320 k-points) on 16 vCPUs (AMD EPYC), summing to 1.7 min.", "BoltzTraP2, band interpolation and Boltzmann transport, 3 runs (4 atoms, 7 bands): from 7 s (312 irreducible k-points) to 11 s (792 irreducible k-points) on 4 vCPUs, summing to 26 s.", "Together these used 29 vCPU-minutes."]}}